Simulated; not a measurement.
{"formula": "HfPt9Al2", "space_group": "P4/mmm", "property": "plasma frequency and Fermi velocity", "method": {"name": "r²SCAN", "program": "The DFT code and BoltzTraP2 26.3.1", "known_error": "In our tests on 28 metals, its plasma frequencies missed the measured ones by 13% in the median and were mostly too high, most of all in the magnets Fe and FeSn, at 1.7 and 2.6 times the measured."}, "notes": ["BoltzTraP2 interpolated the bands from 702 irreducible k-points. The sums over the Fermi surface are at 300 K, without spin–orbit coupling. The plasma frequency is Drude's, unscreened. All electrons are taken to have one mean free path λ, which isn't calculated. Correlations that make electrons heavier are left out."], "structure": {"cell": {"a": 3.938, "c": 11.747}, "sites": [["Hf", "1a", 0, 0, 0], ["Pt", "1c", 0.5, 0.5, 0], ["Pt", "2e", 0, 0.5, 0.5], ["Pt", "2h", 0.5, 0.5, 0.3362], ["Pt", "4i", 0, 0.5, 0.1718], ["Al", "2g", 0, 0, 0.3397]], "relaxed_in": "r²SCAN", "starting_structure": "a calculated one from the Alexandria database"}, "values": {"plasma_frequency_eV": 3.53, "rms_fermi_velocity_1e5_m_per_s": 3.65, "resistivity_times_mean_free_path_1e-16_ohm_m2": 16.2, "lowest_plasma_frequency_eV": 3.33, "highest_plasma_frequency_eV": 3.63, "resistivity_times_mean_free_path_along_best_axis_1e-16_ohm_m2": 15.2, "resistivity_times_mean_free_path_along_worst_axis_1e-16_ohm_m2": 18.6}, "ground_state": {"method": "r²SCAN", "program": "dft", "energy_above_hull_meV_per_atom": 3, "magnetic_order": "none"}, "notes_on_the_results": {"notes": ["The plasma frequency is 3.63 eV in the ab plane and 3.33 along c, with a root mean square of 3.53. On their own k-mesh, these sums have 0.54 states per eV and atom at the Fermi level.", "The resistivity times λ is 15.2 × 10⁻¹⁶ Ω m² in the ab plane and 18.6 along c, with a harmonic mean of 16.2."]}, "run_times": {"this_property": ["r²SCAN single point with band energies (12 atoms, 256 k-points, bands at 56 k-points): 16 s on 4 vCPUs (AMD EPYC).", "r²SCAN single point with band energies, 6 runs (12 atoms, 256 k-points): from 14 s (bands at 126 k-points) to 26 s (bands at 702 k-points) on 16 vCPUs (AMD EPYC), summing to 2.1 min.", "BoltzTraP2, band interpolation and Boltzmann transport, 4 runs (12 atoms, 9 bands): from 5 s (56 irreducible k-points) to 10 s (702 irreducible k-points) on 4 vCPUs (Intel Xeon), summing to 29 s.", "Together these used 36 vCPU-minutes."]}}